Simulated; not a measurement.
{"formula": "V2I3Br3", "space_group": "Pm", "property": "altermagnetism and spin splitting", "method": {"name": "r²SCAN+U+rVV10 (U = 1 eV on V)", "program": "dft", "known_error": "Its classing of a given order agreed with a second analysis for all 137 antiferromagnets in our tests, so it is as sure as the calculated order and structure."}, "notes": ["The values leave out spin–orbit coupling.", "The remaining notes are on the crystal's structure and ground state.", "In our tests on five chlorides and bromides, the gap in r²SCAN with a U was up to 1.5 eV too narrow.", "r²SCAN+U+rVV10 can choose the wrong magnetic order, or give one to a crystal that really has none."], "structure": {"cell": {"a": 6.678, "b": 6.413, "c": 6.89, "beta": 118.31}, "sites": [["V", "2c", 0, 0.2528, 0], ["I", "1a", 0.0144, 0, 0.6852], ["I", "1a", 0.3257, 0, 0.3167], ["I", "1b", 0.6717, 0.5, 0.68], ["Br", "1a", 0.7069, 0, 0.0078], ["Br", "1b", 0.2978, 0.5, 0.995], ["Br", "1b", 0.9861, 0.5, 0.2845]], "relaxed_in": "r²SCAN+U+rVV10 (U = 1 eV on V)", "starting_structure": "a calculated one from the Open Quantum Materials Database"}, "values": {"is_altermagnet": false, "largest_spin_moment_within_a_sphere_μB": 1.85, "best_other_order_less_best_altermagnet_meV_per_magnetic_atom": -1.0}, "ground_state": {"method": "r²SCAN+U+rVV10", "program": "dft", "energy_above_hull_meV_per_atom": 50, "magnetic_order": "antiferromagnetic"}, "notes_on_the_results": {"notes": ["In the calculated order, spins are opposed in all of the V–V pairs at 3.17 Å and in all at 3.24 Å. The real crystal's pattern can be another.", "It isn't an altermagnet, since a translation takes one spin's atoms to the other's, which makes the two spins' bands the same at every k-point. Of the orders that were searched, the best altermagnet lies 1 meV per V higher. That compares the best order of each sort on the structure and k-points of the search's rougher runs, and so leaves out what each gains by relaxing. The two oppose about the same shares of the near pairs of spins, so a list of orders by those shares may show them as one."]}}